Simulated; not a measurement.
{"formula": "Y2AuN", "space_group": "Cmcm", "property": "relaxed structure and formation energy", "method": {"name": "r²SCAN", "program": "our DFT code", "known_error": "On compounds other than oxides and halides in our tests, it missed measured formation enthalpies by 0.06 eV per atom and volumes by 1.6% on average. Its competing phases and elements may have used any of our builds. Put on one zero, their energies agreed within 0.13 meV per atom in nine of ten, but about one magnetic run in fifty ended in another state."}, "notes": ["A learned potential took the relaxation's first steps, and DFT finished it. No distortion of lower symmetry was looked for, except any that an order of spins or orbitals brings, so the crystal may be unstable against one.", "The values with spin–orbit coupling rest on a further run, with no atom moved and the spins started along c. All the others leave it out. In our tests on six compounds, our DFT code and VASP differed by 0.01 eV per atom on average in the coupling's effect on the formation energy.", "The hull is built from a list of measured and predicted phases of these elements, in the same method. Most of those were relaxed by a learned potential and then loosely by DFT, which in a few left the potential's cell as it was.", "In our tests the cohesive energies of 22 transition metals missed by 0.4 eV per atom on average, and a compound carries its elements' errors in proportion.", "The states at the Fermi level are averaged over about 0.1 eV.", "A label such as Y1 counts that element's sites, in the structure's order.", "The formation energy is relative to hcp Y (ferromagnetic in r²SCAN, unlike the real metal; the moments lower that metal by about 40 meV per Y atom), fcc Au and N₂ molecules.", "Our list of phases has no other structure of this formula, so none was compared."], "caution": "Some of these results are doubtful; see the notes after them.", "values": {"formation_energy_eV_per_atom": -1.319, "energy_above_hull_meV_per_atom": 139, "cohesive_energy_eV_per_atom": 5.43, "band_gap_eV": 0.0, "states_at_fermi_level_per_eV_per_atom": 0.56, "unenhanced_sommerfeld_coefficient_mJ_per_K2_per_mol_of_atoms": 1.32, "density_g_per_cm3": 8.5, "volume_Å3_per_atom": 18.99, "magnetic_order": "ferromagnetic", "kind_of_order_is_decided_in_this_method": false, "net_moment_μB_per_formula_unit": 0.47, "formation_energy_with_spin_orbit_eV_per_atom": -1.334, "band_gap_with_spin_orbit_eV": 0.0, "states_at_fermi_level_with_spin_orbit_per_eV_per_atom": 0.47, "dimensions_of_bonding": 3, "is_polar": false, "nearest_neighbours_Å": {"Y–N": 2.36, "Au–Au": 2.88}, "neighbours": {"Y1": "2 N at 2.54 Å (87° apart), 6 Au (2 at 3.03 and 4 at 3.16 Å) and 7 Y (1 at 3.44, 2 at 3.49 and 4 at 3.62 Å)", "Y2": "4 N (2 at 2.36 and 2 at 2.46 Å), 1 Au at 2.96 Å and 11 Y at 3.34 to 3.62 Å", "Au": "4 Au (2 at 2.88 and 2 at 3.49 Å) and 7 Y (1 at 2.96, 2 at 3.03 and 4 at 3.16 Å)", "N": "6 Y (2 at 2.36, 2 at 2.46 and 2 at 2.54 Å) [NY₆ octahedron, angles 87 to 95°]"}, "lowest_mixture_of_other_formulas": [{"formula": "YAu", "space_group": "Cmcm", "share_of_atoms": 0.5, "formation_energy_eV_per_atom": -0.957, "structure_is_from": "the Materials Project"}, {"formula": "YN", "space_group": "Fm-3m", "share_of_atoms": 0.5, "formation_energy_eV_per_atom": -1.959, "structure_is_from": "the Materials Project"}], "energy_above_that_mixture_meV_per_atom": 139}, "structure": {"cell": {"a": 3.489, "b": 17.742, "c": 4.91}, "sites": [["Y", "4c", 0, 0.0967, 0.25], ["Y", "4c", 0, 0.2904, 0.25], ["Au", "4c", 0, 0.4573, 0.25], ["N", "4c", 0, 0.7004, 0.25]], "relaxed_in": "r²SCAN", "before_relaxation": {"source": "a calculated one from the Alexandria database", "space_group": "Cmcm", "cell": {"a": 3.495, "b": 17.976, "c": 4.924}, "sites": [["Y", "4c", 0, 0.0982, 0.25], ["Y", "4c", 0, 0.29, 0.25], ["Au", "4c", 0, 0.4562, 0.25], ["N", "4c", 0, 0.6996, 0.25]]}}, "notes_on_the_results": {"notes": ["Through its 2 N, Y1 shares an edge with 1 Y, and corners with 8 Y (Y–N–Y 87 to 176°). Through its 4 N, Y2 shares edges with 5 Y, and corners with 10 Y (Y–N–Y 93 to 176°). That count leaves out Au.", "The magnetic order is undecided, since a rougher run with opposed spins, which are slight within the atomic spheres, ended near or below parallel spins and wasn't followed up. DFT often gives a metal weak moments that the real one lacks, so this one's may not be real."]}, "run_times": {"relaxation_and_ground_state": ["The learned potential PET-MAD, first guess at the structure, which DFT may not use (8 atoms): 11 s on 4 vCPUs (Intel Xeon).", "Our DFT code, r²SCAN single point, 9 runs (8 atoms): from 9 s (336 k-points, light settings) to 43 s (336 k-points, spin-polarised, light settings) on 4 vCPUs, summing to 3.6 min.", "Our DFT code, r²SCAN single point, 4 runs (spin-polarised): from 9 s (8 atoms, 560 k-points) to 50 s (16 atoms, 168 k-points, light settings) on 16 vCPUs, summing to 2.1 min.", "Our DFT code, r²SCAN relaxation, 3 runs (8 atoms): from 15 s (288 k-points, 7 steps) to 34 s (288 k-points, spin-polarised, 6 steps) on 16 vCPUs (Intel Xeon), summing to 76 s.", "Our DFT code, r²SCAN single point with band energies (8 atoms, 560 k-points, bands at 264 k-points, spin-polarised): 26 s on 16 vCPUs (Intel Xeon).", "Our DFT code, r²SCAN single point with density of states (8 atoms, 120 k-points, 960-point k-mesh for the density of states, spin-polarised): 9 s on 16 vCPUs (AMD EPYC).", "Our DFT code, r²SCAN+SOC single point with density of states (8 atoms, 120 k-points, 960-point k-mesh for the density of states): 36 s on 16 vCPUs (Intel Xeon).", "Together these used 89 vCPU-minutes."]}}